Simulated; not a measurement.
{"formula": "BaTcBr6", "space_group": "C2/m", "property": "effective masses", "method": {"name": "r²SCAN+rVV10 without spin–orbit coupling or phonons, as the bare bands' conductivity masses, averaged over each edge's carriers at 300 K", "program": "The DFT code and BoltzTraP2 26.3.1"}, "notes": ["A carrier's mass is the harmonic mean over directions.", "The distance to the next band is the least at one k-point, among the states within 0.1 eV of the edge.", "The moments are held in their order, which a real crystal may have lost at 300 K. Another order, even of nearly the same energy, can halve or double a heavy mass.", "The remaining notes are on the crystal's structure and ground state.", "Without a U, the gap in r²SCAN+rVV10 of a compound with moments on an open d shell can be several times too narrow.", "r²SCAN+rVV10 can choose the wrong magnetic order, or give one to a crystal that really has none."], "caution": "Some of these results are doubtful; see the notes after them.", "values": {"electron_mass_mₑ": 5.5, "electron_masses_by_direction_mₑ": {"at 8° from [101]": 4.5, "along b": 5.9, "at 6° from [10−1]": 6.4}, "electron_density_of_states_mass_mₑ": 4.6, "effective_density_of_conduction_states_at_300_K_per_cm3": 2.5e+20, "distance_to_the_next_conduction_band_of_its_spin_eV": 0.09, "hole_mass_mₑ": 1.3, "hole_masses_by_direction_mₑ": {"along b": 0.95, "at 13° from [10−1]": 1.0, "along [101]": 3.2}, "hole_density_of_states_mass_mₑ": 1.4, "effective_density_of_valence_states_at_300_K_per_cm3": 4e+19, "distance_to_the_next_valence_band_of_its_spin_eV": 0.27}, "structure": {"cell": {"a": 8.096, "b": 9.995, "c": 6.394, "beta": 108.53}, "sites": [["Ba", "2a", 0, 0, 0], ["Tc", "2d", 0, 0.5, 0.5], ["Br", "4i", 0.2112, 0, 0.5657], ["Br", "8j", 0.1147, 0.3247, 0.7895]], "relaxed_in": "r²SCAN+rVV10", "starting_structure": "a calculated one from the Alexandria database"}, "ground_state": {"method": "r²SCAN+rVV10", "program": "dft", "energy_above_hull_meV_per_atom": 37, "magnetic_order": "antiferromagnetic"}, "notes_on_the_results": {"notes": ["The magnetic cell is twice as large as the crystal's primitive cell. That folds the bands, so the next band can be the same one, brought from another wavevector.", "The remaining notes are on the crystal's structure and ground state.", "The crystal's relaxation moved far from the starting structure.", "The crystal's structure is within 0.1 Å of space group R-3m.", "The crystal's strongest bonds, judged by their lengths, formed chains before its relaxation, and now form a three-dimensional network."], "on_the_method": {"known_error": "We have no test on magnets or on bands as narrow as its electrons', whose masses depend strongly on the functional, and whose real carriers often hop as small polarons."}}, "run_times": {"this_property": ["r²SCAN+rVV10 single point with band energies, 5 runs (16 atoms, 96 k-points, spin-polarised): from 56 s (bands at 80 k-points) to 2.2 min (bands at 283 k-points) on 16 vCPUs (Intel Xeon), summing to 8.0 min.", "BoltzTraP2, band interpolation and Boltzmann transport (16 atoms, 18 bands, 362 irreducible k-points): 7 s on 4 vCPUs (AMD EPYC).", "Together these used 2.1 vCPU-hours."]}}